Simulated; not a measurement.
{"material": "amorphous Ta₅₇Ge₄₃ oxide", "family": "optical oxide films and glasses", "design": {"base": "Ta", "second": "Ge", "second_percent": 43, "third": null, "third_percent": 0, "fourth": null, "fourth_percent": 0}, "nominal_atomic_percent": {"Ge": 13.09, "O": 69.56, "Ta": 17.35}, "method": "One cell of this glass, which learned potentials quenched from the melt and DFT then relaxed. One cell's values scatter about the glass's. Springs kept the hot anions from pairing. So fast a quench leaves more disorder than a real glass has, and the composition may really crystallise or unmix. VASP then calculated the cells in r²SCAN+rVV10 at one k-point, without spin. A cell counts as relaxed if no force is over 0.15 eV/Å. A learned potential proposes how the ions follow a strain or a field, and directions in which it slides are pinned. That can leave one cell's modulus a fifth too high. The moduli are Voigt's averages, an upper bound. Neighbours are counted within 1.32 times the cation's usual distance to its three nearest anions, and their means are over the cations. The mean bond length averages each kind of bond's median. The formation energy is from the elements' crystals and molecules, whose runs had their own cutoff and k-meshes, with no correction. The electrons' responses are plain r²SCAN's. The spectrum is of independent electrons on a finer mesh, with the empty bands raised by HSE06's shift. Tauc's line is fitted where α is 30,000 to 200,000 per cm, and no gap is given where it ends well below the cells' lowest transitions. The index is at 633 nm, from ε∞ in a finite field, with that spectrum's dispersion.", "check_against_measurements": {"summary": "Against measurements on dense films and bulk glasses of oxides and oxynitrides, this method's mean error, and its root-mean-square error in a change, were: density 1% low and 5% (45 cases); Young's modulus 18% low and 21% (29 cases); index 1% high and 3% (34 cases); dielectric constant κ 3% low and 37% (76 cases); Tauc gap 13% low and 23% (31 cases, and 1 with no value). Over amorphous materials of all sorts, they were 1% high and 2% for 50 bond lengths, and 1% high and 13% for 53 coordination numbers. No formation energy or thermal conductivity was compared.", "properties": {"density": {"bar": "met", "least_change_taken_as_resolved": "12%"}, "Young's modulus": {"bar": "missed, with an error in a change of 21% (23% among films), against a bar of 11% and 64% for predicting no change", "least_change_taken_as_resolved": "26%"}, "refractive index": {"bar": "missed, with an error in a change of 4.1% among films, against a bar of 3.5% and 19% for predicting no change", "least_change_taken_as_resolved": "7%"}, "dielectric constant κ": {"bar": "missed, with an error in a change of 37% (45% among films), against a bar of 15% and 90% for predicting no change", "least_change_taken_as_resolved": "57%"}, "Tauc gap": {"bar": "missed, with an error in a change of 23%, against a bar of 9% and 39% for predicting no change", "least_change_taken_as_resolved": "26%"}, "mean bond length": {"bar": "missed, with an error in a change of 2.7% among films, against a bar of 2% and 22% for predicting no change", "least_change_taken_as_resolved": "4%"}, "mean coordination number": {"bar": "missed, with an error in a change of 13% (15% among films), against a bar of 10% and 69% for predicting no change", "least_change_taken_as_resolved": "17%"}}}, "atoms_in_the_cell": {"Ge": 13, "O": 71, "Ta": 18}, "density_g_per_cm3": 6.108, "youngs_modulus_gpa": 67.357, "mean_coordination": 4.968, "mean_bond_length_angstrom": 1.874, "formation_energy_ev_per_atom": -2.517, "static_dielectric_constant": 14.336, "refractive_index": 1.932, "tauc_gap_ev": 4.907, "bulk_modulus_gpa": 46.248, "shear_modulus_gpa": 26.787, "electronic_dielectric_constant": 3.609, "hse06_gap_between_levels_at_gamma_ev": 4.675, "failures": [], "structure_from_the_learned_potential": {"cubic_cell_side_angstrom": 11.381, "positions_angstrom": {"Ge": [[2.852, 4.506, 10.794], [6.953, 6.575, 8.156], [10.63, 6.105, 0.324], [9.546, 9.014, 0.561], [5.127, 5.701, 0.999], [1.307, 6.801, 9.715], [5.98, 9.962, 10.207], [4.333, 6.692, 5.024], [7.627, 1.141, 11.234], [8.421, 1.819, 2.905], [4.035, 2.247, 9.16], [8.17, 0.536, 5.852], [10.292, 4.374, 8.743]], "O": [[10.533, 2.413, 11.136], [4.775, 9.459, 6.833], [2.836, 7.681, 9.424], [7.049, 2.66, 3.49], [1.237, 0.799, 9.984], [8.165, 9.575, 1.461], [0.727, 7.13, 11.318], [10.22, 5.257, 7.231], [8.08, 6.223, 9.406], [4.069, 6.577, 6.761], [8.746, 3.679, 9.103], [5.497, 4.283, 1.942], [4.211, 3.727, 10.026], [3.797, 0.985, 10.305], [0.374, 7.581, 8.451], [2.119, 10.15, 0.345], [10.031, 2.462, 2.589], [10.821, 5.516, 9.965], [4.34, 9.848, 9.537], [3.169, 7.709, 4.263], [1.11, 2.728, 2.97], [0.673, 6.981, 5.042], [10.877, 10.628, 9.114], [5.508, 7.068, 1.976], [5.74, 7.774, 4.924], [5.981, 8.862, 0.16], [8.958, 0.414, 10.266], [2.824, 2.234, 7.903], [1.942, 1.727, 5.244], [7.267, 2.827, 11.074], [6.228, 0.182, 10.907], [1.974, 5.185, 9.46], [7.639, 7.224, 6.705], [0.11, 3.109, 8.495], [3.444, 5.703, 0.532], [10.795, 10.307, 0.693], [6.135, 5.486, 10.991], [6.479, 4.894, 7.724], [7.683, 2.194, 6.273], [7.067, 9.882, 8.852], [11.092, 1.843, 6.149], [1.078, 9.151, 3.095], [5.577, 7.47, 8.709], [4.15, 2.38, 3.433], [9.879, 7.443, 1.212], [0.224, 0.233, 3.518], [7.062, 10.622, 5.43], [5.612, 9.812, 3.138], [0.385, 9.786, 5.896], [6.827, 5.126, 4.575], [9.434, 6.3, 4.838], [9.818, 8.976, 7.538], [0.565, 0.978, 1.068], [7.729, 7.784, 3.273], [2.737, 0.16, 2.546], [5.582, 2.057, 8.356], [8.976, 5.135, 0.427], [1.931, 10.208, 8.534], [1.274, 4.4, 6.326], [2.241, 8.444, 6.806], [9.132, 8.944, 10.273], [9.129, 0.981, 4.381], [4.251, 5.21, 4.16], [1.91, 3.302, 0.253], [4.935, 0.559, 5.114], [11.336, 4.873, 1.384], [5.112, 3.284, 5.745], [8.899, 0.105, 7.334], [3.202, 10.282, 4.774], [10.769, 3.924, 4.559], [8.061, 0.846, 1.533]], "Ta": [[2.701, 10.845, 10.113], [10.959, 0.593, 10.778], [6.322, 3.172, 7.055], [7.597, 6.76, 4.842], [8.974, 10.113, 8.718], [1.127, 10.698, 2.033], [0.404, 9.318, 7.723], [3.274, 0.879, 4.225], [10.984, 5.463, 5.527], [5.438, 3.747, 3.732], [0.337, 3.048, 1.261], [7.781, 4.642, 10.553], [1.208, 2.726, 7.003], [5.231, 10.037, 5.107], [1.644, 8.62, 4.894], [11.222, 1.953, 4.223], [6.563, 8.683, 2.016], [3.914, 8.091, 7.932]]}}, "structure_relaxed_by_dft": {"cubic_cell_side_angstrom": 11.321, "positions_angstrom": {"Ge": [[2.85, 4.451, 10.736], [6.797, 6.619, 8.199], [10.44, 5.985, 0.272], [9.461, 8.922, 0.529], [5.03, 5.709, 1.134], [1.268, 6.73, 9.65], [5.998, 9.761, 10.099], [4.359, 6.724, 5.123], [7.562, 1.074, 11.117], [8.41, 1.823, 2.856], [4.106, 2.256, 9.07], [8.224, 0.619, 5.819], [10.059, 4.263, 8.62]], "O": [[10.446, 2.359, 11.041], [4.701, 9.536, 6.807], [2.787, 7.619, 9.463], [7.058, 2.628, 3.526], [1.232, 0.787, 9.836], [8.103, 9.575, 1.407], [0.55, 7.066, 11.193], [10.054, 5.173, 7.13], [7.972, 6.208, 9.418], [4.154, 6.7, 6.863], [8.395, 3.654, 8.798], [5.512, 4.335, 2.079], [4.241, 3.743, 9.943], [3.831, 1.005, 10.232], [0.362, 7.432, 8.324], [2.132, 10.075, 0.295], [10.028, 2.455, 2.546], [10.591, 5.341, 9.882], [4.33, 9.796, 9.481], [3.19, 7.637, 4.238], [1.178, 2.657, 2.903], [0.714, 6.952, 5.014], [10.882, 10.466, 9.026], [5.381, 7.111, 2.074], [5.731, 7.858, 4.923], [5.984, 8.681, 0.129], [8.917, 0.362, 10.148], [2.841, 2.215, 7.864], [1.886, 1.778, 5.239], [7.147, 2.751, 10.916], [6.209, 0.037, 10.856], [1.9, 5.097, 9.427], [7.551, 7.182, 6.738], [11.269, 2.988, 8.451], [3.361, 5.621, 0.61], [10.739, 10.199, 0.648], [6.011, 5.497, 11.028], [6.224, 4.961, 7.868], [7.944, 2.291, 6.297], [7.059, 9.831, 8.712], [11.001, 1.834, 6.103], [1.074, 9.034, 2.993], [5.536, 7.651, 8.799], [4.101, 2.455, 3.512], [9.658, 7.316, 1.163], [0.314, 0.213, 3.488], [7.017, 10.709, 5.421], [5.569, 9.88, 3.105], [0.406, 9.753, 5.819], [6.861, 5.2, 4.548], [9.432, 6.346, 4.815], [9.792, 8.848, 7.405], [0.556, 0.928, 1.002], [7.706, 7.843, 3.262], [2.779, 0.145, 2.448], [5.695, 2.017, 8.347], [8.81, 4.97, 0.44], [2.051, 10.042, 8.444], [1.231, 4.395, 6.414], [2.213, 8.356, 6.744], [9.073, 8.851, 10.17], [9.149, 0.95, 4.299], [4.271, 5.163, 4.397], [1.918, 3.196, 0.188], [4.804, 0.609, 5.09], [11.239, 4.805, 1.325], [5.483, 3.245, 5.842], [8.967, 0.078, 7.26], [3.126, 10.222, 4.719], [10.819, 3.936, 4.47], [8.054, 0.868, 1.474]], "Ta": [[2.699, 10.837, 10.036], [10.886, 0.539, 10.665], [6.626, 3.223, 7.259], [7.607, 6.823, 4.851], [8.963, 9.993, 8.594], [1.151, 10.616, 1.973], [0.444, 9.195, 7.624], [3.183, 0.924, 4.15], [10.963, 5.453, 5.493], [5.469, 3.74, 3.881], [0.343, 2.99, 1.212], [7.577, 4.617, 10.494], [1.173, 2.696, 7.028], [5.217, 10.053, 5.085], [1.683, 8.617, 4.792], [11.204, 1.946, 4.192], [6.504, 8.69, 2.024], [3.815, 8.244, 7.99]]}}, "run_times": ["melt and quench on the learned potential PET-MAD-S 1.6 (with VASP's single points, to correct its pressure), 6 runs (98 to 102 atoms): 5,612 to 14,751 s each on 4 vCPUs (AMD EPYC, Intel Xeon).", "r²SCAN+rVV10 relaxation in VASP, 6 runs (98 to 102 atoms): 1,117 to 2,859 s each on 16 vCPUs (AMD EPYC, Intel Xeon).", "r²SCAN response to a field in VASP, 4 runs (98 to 102 atoms): 2,785 to 3,146 s each on 16 vCPUs (AMD EPYC, Intel Xeon).", "r²SCAN+rVV10 force constants in VASP, 4 runs (98 to 102 atoms): 1,202 to 2,083 s each on 16 vCPUs (AMD EPYC).", "r²SCAN+rVV10 elastic constants in VASP, 6 runs (98 to 102 atoms): 1,736 to 2,415 s each on 16 vCPUs (AMD EPYC, Intel Xeon).", "HSE06 levels in VASP, 4 runs (98 to 102 atoms): 250 to 414 s each on 16 vCPUs (AMD EPYC, Intel Xeon).", "r²SCAN optical spectrum in VASP, 4 runs (98 to 102 atoms): 761 to 931 s each on 16 vCPUs (AMD EPYC, Intel Xeon).", "r²SCAN response to a field in VASP (again, by damped steps, as the Born charges had missed their sum rule) (98 atoms): 4,878 s on 16 vCPUs (AMD EPYC)."]}